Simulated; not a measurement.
{"formula": "Cu2MgSiSeS3", "space_group": "Cm", "property": "point defect", "of": {"defect": "Se vacancy"}, "method": {"name": "r²SCAN supercell at one k-point, searched from several starting structures in PBEsol, corrected for its size, and set against HSE06's band edges", "program": "VASP 6.6.1, with our DFT code for the band edges and the permittivity, and pydefect 0.10.1 for the correction", "known_error": "Seven anion vacancies' levels were 0.6 eV from measured ones on average; formation energies were 0.5 eV off for Schottky and Frenkel pairs, nearly all in halides, and a like calculation of neutral oxygen vacancies was 0.8 eV off."}, "notes": ["Charges from +2 to −4 were calculated, in a supercell of 48 atoms whose images lie 10.1 Å apart. There, at one mean-value k-point, away from Γ, VASP relaxed 20 defect structures with PBEsol, and then, with r²SCAN, the best at each charge that the defect held. A relaxation stops, often at its first step in the second functional, once it is predicted to gain under 4 meV more in the first or 8 meV in the second, and that gain is counted. One that runs out of steps may have up to 50 meV left. The size correction (after Kumagai and Oba) uses a static permittivity of 8.4 to 8.6 by axis.", "The remaining notes are on the crystal's structure and ground state.", "r²SCAN puts Cu's and Ag's filled d levels too high, so such a compound's gap is typically 0.6 to 1.1 eV too narrow, and can close."], "caution": "Some of these results are doubtful; see the notes after them.", "structure": {"cell": {"a": 7.73, "b": 7.718, "c": 6.441, "beta": 126.28}, "sites": [["Cu", "4b", 0, 0.236, 0], ["Mg", "2a", 0.4921, 0, 0.4727], ["Si", "2a", 0.9837, 0, 0.4826], ["Se", "2a", 0.3494, 0, 0.746], ["S", "2a", 0.8867, 0, 0.7336], ["S", "4b", 0.3639, 0.2769, 0.234]], "relaxed_in": "r²SCAN", "starting_structure": "a calculated one from the Open Quantum Materials Database"}, "values": {"host_band_gap_eV": 2.69, "stable_charges": [2, 0, -1, -2], "transition_levels": [{"charges": "+2/0", "above_valence_band_eV": 0.56, "below_conduction_band_eV": 2.12}, {"charges": "0/-1", "above_valence_band_eV": 2.01, "below_conduction_band_eV": 0.67}, {"charges": "-1/-2", "above_valence_band_eV": 2.46, "below_conduction_band_eV": 0.22}], "formation_energy_with_fermi_level_at_valence_band_top_eV": {"+2": 1.37, "+1": 2.29, "0": 2.5, "-1": 4.51, "-2": 6.97, "-3": 9.95, "-4": 12.96}, "formation_energy_with_fermi_level_in_mid_gap_eV": 2.5, "growth_for_these_energies": {"favours_the_defect": "most", "chemical_potentials_from_elements_at_0_K_eV": {"Se": -0.52}, "in_equilibrium_with": ["the phases into which the crystal would decompose, in its place", "elemental Cu", "solid Cu₃SiS₄ from Alexandria", "solid Cu₃SiSe₄ from OQMD", "solid Cu₅Si₂S₇ (structure by analogy)"]}, "opposite_growth": {"chemical_potentials_from_elements_at_0_K_eV": {"Se": -0.5}, "in_equilibrium_with": ["the phases into which the crystal would decompose, in its place", "elemental Cu", "solid Cu₃SiS₄ from Alexandria", "solid Cu₃SiSe₄ from OQMD", "solid Mg₂SiS₄ from the Materials Project", "solid MgS from the Materials Project"], "adds_to_formation_energy_eV": 0.02}, "unpaired_electrons": {"+2": 0, "0": 0, "-1": 1, "-2": 0}, "capture_of_a_carrier": {"charge_before": 2, "captures": "electron", "zero_phonon_line_eV": 1.77, "relaxation_energy_eV": 0.44, "mean_phonon_energy_meV": 34, "huang_rhys_factor": 13.2, "classical_barrier_to_nonradiative_capture_eV": 0.99, "emission_peak_if_radiative_eV": 1.33, "emission_width_at_300_K_eV": 0.38}}, "ground_state": {"method": "r²SCAN", "program": "our DFT code", "energy_above_hull_meV_per_atom": 15, "magnetic_order": "none"}, "notes_on_the_results": {"notes": ["Aligned by the mean electrostatic potential, HSE06's valence-band top lies 0.72 eV below r²SCAN's, and its conduction-band bottom 0.07 eV above r²SCAN's, whose gap is 1.89 eV with the supercell's settings. Unless it is said below, a deep level stays put while those edges move, so its depth changes by that edge's shift.", "The level (+2/0) takes more than one electron at once (negative U), and there the charge +1 lies 0.36 eV higher.", "At a charge of +2, its nearest Si (at first 2.28 Å away) moves about 0.9 Å outwards, its 2 nearest Cu (at first 2.44 Å away) move about 0.5 Å outwards, and its nearest Mg (at first 2.57 Å away) moves about 0.95 Å outwards. At a charge of 0, its nearest Si (at first 2.28 Å away) moves about 0.35 Å inwards, its 2 nearest Cu (at first 2.44 Å away) move about 0.45 Å outwards, and its nearest Mg (at first 2.57 Å away) moves about 0.5 Å inwards. At a charge of −1, with one unpaired electron and 57% of the atoms' spin on two Cu and one Si, one Cu atom nearby moves 1.6 Å towards the site, and then has 1 Si at 2.34 Å, 1 Cu at 2.54 Å, 1 Mg at 2.66 Å and 1 S at 2.83 Å. At a charge of −2, one Mg atom nearby moves 1.1 Å towards the site, and then has 3 S at 2.73 to 3.01 Å, 2 Cu at 2.77 Å and 1 Si at 2.79 Å.", "At a charge of −4 it or the atoms near it can rearrange, but the best such structure that was found misses being stable by 0.61 eV where it comes nearest: one Cu atom nearby moves 2.1 Å, into the empty site, and then has 1 S at 2.20 Å, 1 Si at 2.22 Å, 1 Cu at 2.35 Å and 1 Mg at 2.50 Å.", "These energies put the crystal 15 meV per atom above its competing phases of other formulas, which is within the functional's error, so it is taken as level with them, which narrows the chemical potentials' range or fixes them.", "At a charge of +2 the defect can capture an electron from the conduction-band bottom, which frees 1.77 eV. The atoms then move, by 2.4 amu^½ Å in mass-weighted distance, and give 0.44 eV to phonons, so the emission peaks at 1.33 eV. Of that relaxation, 0.07 eV is the correction for the cell's size, mostly for the ions' polarisation beyond it. The motion and its forces are only those within the cell. By the forces that set off that motion, the phonons' mean energy is 34 meV, and so the Huang–Rhys factor is 13. That makes the band 0.29 eV wide at half its height in the cold, and 0.38 eV at 300 K. The two states' parabolas cross 0.99 eV up, which is the classical barrier to capture without light. Any error in HSE06's gap passes into these energies. This capture is at the level (+2/+1), 0.92 eV above the valence-band top and 1.77 eV below the conduction-band bottom. That isn't among the levels above, since the state at a charge of +1 misses being stable by 0.36 eV where it comes nearest. In that state, with one unpaired electron and 56% of the atoms' spin on one Si, one Cu and one S, one Si atom nearby moves 1.1 Å away from the site, and then has 3 S at 2.14 to 2.17 Å and 1 Cu at 2.55 Å. Stiff modes rule the phonons' mean energy, so the Huang–Rhys factor is a lower bound. In our tests in GaN, this method's emission peaks were 0.15 to 0.9 eV too low.", "At a charge of −4 at least one starting structure didn't settle, or rearranged the whole cell, and is left out. That near the conduction-band bottom, and at so high a charge, (−1/−2) may not lie in the gap at all, given the error of the correction for the cell's size.", "The size correction reaches 3.3 eV, so the energy at a charge of −3 and −4 is less sure. The level (+2/0) lies inside r²SCAN's own valence band, and would leave the gap if it moved with that edge to HSE06's. Only the nearest neighbours are listed, so longer bonds may be left out. HSE06 often makes so wide a gap too narrow, by a few tenths of an eV or, in the widest, by over 2 eV, so levels may lie further from one edge or both than is given, and one just inside the true gap may be missed. The edges' error also passes into the formation energies of charged states, and of those with a shallow or localised carrier."]}, "run_times": {"this_property": ["Our DFT code, r²SCAN single point (8 atoms, 60 k-points): 10 s on 4 vCPUs (AMD EPYC).", "Our DFT code, HSE06 single point with band energies (8 atoms, 60 k-points, bands at 3 k-points): 53 s on 16 vCPUs (AMD EPYC).", "Our DFT code, r²SCAN single point with band energies (8 atoms, 128 k-points, bands at 4 k-points): 16 s on 4 vCPUs (AMD EPYC).", "Our DFT code, r²SCAN DFPT Γ-point phonons, permittivity and Born charges with their ground state (8 atoms, 100 k-points, further k-points of its own for the field's response): 38 s on 16 vCPUs (AMD EPYC).", "pydefect, finite-size charge corrections, 25 runs: 2 to 3 s each on 4 vCPUs (AMD EPYC), summing to 55 s.", "Its runs, timed or not, include those on the perfect crystal, and any on an element, but not those behind its hull of competing phases."]}}